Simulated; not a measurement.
{"material": "monolayer HfS₂ on TaSe₂", "family": "contacts to monolayer semiconductors", "design": {"channel": "HfS2", "contact": "TaSe2", "face": null}, "system": "monolayer HfS₂ on TaSe₂", "channel": "HfS₂", "contact": "TaSe₂", "contact_structure": "2H", "contact_face": "(0001)", "method": "One unstrained sheet on a slab of the contact, relaxed in r²SCAN+rVV10 by our DFT code, with 0.1 eV of Gaussian smearing, from a structure that the learned potential PET-MAD had chosen and relaxed. The free sheet's HSE06 band edges, with spin–orbit shifts from r²SCAN in VASP, are placed by the electrostatic potential at the sheet's innermost atoms. The values are the cells' weighted mean.", "check_against_measurements": {"summary": "Against published spectra of 18 monolayers on clean conductors (such as those of Bruix et al.), hole barriers were 0.20 eV off (root mean square, and 0.64 at worst), and the change from one channel to another 0.13 eV off, while three monolayer transistors' electron barriers (Xing et al. and Liu et al.) were 0.16 to 0.63 eV under the calculated ones. The change from one contact to another is much less sure: in those spectra it was 0.23 eV off, no better than predicting no change (0.20), and in devices, mostly of thicker flakes that were calculated as one sheet, it was 0.34 eV off against 0.42, a gain that rests on one laboratory's series, with only 5 of 14 large calculated changes measured at half their size or more. One more measured contact gave no result, as its relaxation didn't settle. A later comparison, with one spectrum each of MoSSe, WSSe, PtTe₂, phosphorene, arsenene and PbI₂ (such as that of Sakano et al.), was worse: their hole barriers were 0.38 eV off (0.73 for phosphorene), and a change of channel 0.41 eV, against 0.73 for predicting none. Beyond those, only the dichalcogenides of Mo and W, PtSe₂, InSe and GaSe were compared. The other properties, the metallic compounds and most of the other contacts weren't.", "properties": {"electron barrier": {"bar": "missed, with an error of 0.23 eV in a change of contact in spectra, against 0.20 for predicting no change, though it met the bar in devices and, over all the spectra, for a change of channel", "least_change_taken_as_resolved": "0.45 eV"}, "hole barrier": {"bar": "missed, with an error of 0.23 eV in a change of contact in spectra, against 0.20 for predicting no change, though it met the bar in devices and, over all the spectra, for a change of channel", "least_change_taken_as_resolved": "0.45 eV"}}, "failed": {"a barrier's change between two contacts, against spectra": "an error in a change of 0.23 eV, against a bar of 0.40 and 0.20 for predicting no change, though it beat that against devices"}}, "limits": "This is an ideal, clean and static contact to an undoped sheet, unlike a metal that is evaporated straight onto one. The free sheet's edges are moved rigidly, which leaves out the contact's screening of the gap and the mixing of their states. Barriers read from transistors can be far lower. Only pure Fe, Co and Ni have spin, and no charge density wave is looked for, though a contact's free top layer can relax into one. The sheet can shift one thin slab's work function by up to about 0.3 eV.", "definitions": "The electron barrier is the sheet's conduction edge less the Fermi level, and the hole barrier the Fermi level less its valence edge. The spacing is between the two facing planes of atoms. The work of separation parts the two without letting either relax.", "free_sheet": {"structure": "1T", "lattice_A": [3.633, 3.633], "ionisation_energy_eV": 6.946, "electron_affinity_eV": 4.893}, "values": {"electron_barrier_eV": 0.727, "hole_barrier_eV": 1.327, "work_function_of_slab_underside_eV": 5.617, "vacuum_level_change_on_adding_sheet_eV": -0.002, "rigid_work_of_separation_J_per_m2": 0.253, "spacing_between_outer_planes_A": 3.359}, "cells": [{"contact_thickness": "2 layers", "contact_strains": [0.0013, 0.0013], "area_A2": 217.21, "weight": 1, "values": {"electron_barrier_eV": 0.727, "hole_barrier_eV": 1.327, "work_function_of_slab_underside_eV": 5.617, "vacuum_level_change_on_adding_sheet_eV": -0.002, "rigid_work_of_separation_J_per_m2": 0.253, "spacing_between_outer_planes_A": 3.359}, "largest_force_eV_per_A": 0.018, "structure_from_learned_potential": {"cell_A": [[-1.817, -15.732, 0.0], [12.716, -9.439, 0.0], [0.0, 0.0, 30.112]], "symbols": ["Hf", "S", "S", "Hf", "S", "S", "Hf", "S", "S", "Hf", "S", "S", "Hf", "S", "S", "Hf", "S", "S", "Hf", "S", "S", "Hf", "S", "S", "Hf", "S", "S", "Hf", "S", "S", "Hf", "S", "S", "Hf", "S", "S", "Hf", "S", "S", "Hf", "S", "S", "Hf", "S", "S", "Hf", "S", "S", "Hf", "S", "S", "Hf", "S", "S", "Hf", "S", "S", "Se", "Se", "Se", "Se", "Se", "Se", "Se", "Se", "Se", "Se", "Se", "Se", "Se", "Se", "Se", "Se", "Se", "Se", "Se", "Se", "Se", "Ta", "Ta", "Ta", "Ta", "Ta", "Ta", "Ta", "Ta", "Ta", "Ta", "Ta", "Ta", "Ta", "Ta", "Ta", "Ta", "Ta", "Ta", "Ta", "Ta", "Ta", "Se", "Se", "Se", "Se", "Se", "Se", "Se", "Se", "Se", "Se", "Se", "Se", "Se", "Se", "Se", "Se", "Se", "Se", "Se", "Se", "Se", "Se", "Se", "Se", "Se", "Se", "Se", "Se", "Se", "Se", "Se", "Se", "Se", "Se", "Se", "Se", "Se", "Se", "Se", "Se", "Se", "Se", "Ta", "Ta", "Ta", "Ta", "Ta", "Ta", "Ta", "Ta", "Ta", "Ta", "Ta", "Ta", "Ta", "Ta", "Ta", "Ta", "Ta", "Ta", "Ta", "Ta", "Ta", "Se", "Se", "Se", "Se", "Se", "Se", "Se", "Se", "Se", "Se", "Se", "Se", "Se", "Se", "Se", "Se", "Se", "Se", "Se", "Se", "Se"], "positions_A": [[8.466, -27.615, 21.68], [8.468, -25.513, 23.106], [10.282, -26.573, 20.236], [6.651, -24.47, 21.671], [6.653, -22.371, 23.103], [8.473, -23.419, 20.238], [4.833, -21.326, 21.677], [4.834, -19.222, 23.105], [6.643, -20.273, 20.243], [13.918, -30.762, 21.685], [13.919, -28.66, 23.108], [15.734, -29.716, 20.236], [12.099, -27.619, 21.676], [12.1, -25.514, 23.102], [13.917, -26.568, 20.25], [10.284, -24.471, 21.673], [10.285, -22.368, 23.1], [12.096, -23.422, 20.227], [8.467, -21.322, 21.67], [8.465, -19.225, 23.106], [10.281, -20.266, 20.231], [6.651, -18.175, 21.674], [6.649, -16.078, 23.105], [8.474, -17.126, 20.237], [4.832, -15.032, 21.673], [4.832, -12.931, 23.103], [6.652, -13.987, 20.245], [15.736, -27.617, 21.674], [15.733, -25.514, 23.102], [17.553, -26.566, 20.23], [13.915, -24.468, 21.669], [13.915, -22.37, 23.098], [15.734, -23.419, 20.227], [12.098, -21.324, 21.665], [12.1, -19.229, 23.106], [13.922, -20.274, 20.24], [10.284, -18.177, 21.681], [10.284, -16.076, 23.11], [12.098, -17.131, 20.242], [8.469, -15.03, 21.676], [8.466, -12.929, 23.108], [10.289, -13.975, 20.245], [6.65, -11.884, 21.674], [6.651, -9.784, 23.103], [8.466, -10.834, 20.235], [4.833, -8.738, 21.673], [4.837, -6.64, 23.109], [6.651, -7.692, 20.235], [15.734, -21.325, 21.67], [15.737, -19.227, 23.105], [17.553, -20.271, 20.232], [13.916, -18.178, 21.68], [13.916, -16.077, 23.112], [15.728, -17.12, 20.247], [12.101, -15.031, 21.679], [12.102, -12.93, 23.109], [13.92, -13.986, 20.239], [-0.148, -0.012, 16.857], [0.111, -3.467, 16.866], [0.375, -6.906, 16.86], [3.222, -4.966, 16.865], [0.628, -10.356, 16.837], [3.492, -8.418, 16.848], [6.342, -6.459, 16.853], [0.891, -13.803, 16.864], [3.742, -11.854, 16.858], [6.599, -9.908, 16.866], [9.446, -7.963, 16.844], [1.149, -17.246, 16.826], [4.009, -15.307, 16.864], [6.858, -13.344, 16.836], [9.716, -11.412, 16.862], [4.263, -18.749, 16.868], [7.112, -16.801, 16.866], [9.971, -14.856, 16.852], [7.383, -20.248, 16.848], [10.235, -18.3, 16.869], [10.496, -21.751, 16.867], [0.946, -1.673, 15.202], [1.237, -5.116, 15.206], [1.493, -8.544, 15.201], [4.347, -6.602, 15.204], [1.762, -12.029, 15.199], [4.618, -10.061, 15.2], [7.453, -8.123, 15.199], [2.029, -15.422, 15.2], [4.84, -13.508, 15.201], [7.728, -11.536, 15.2], [10.576, -9.623, 15.203], [2.282, -18.919, 15.204], [5.129, -16.955, 15.207], [7.979, -15.018, 15.204], [10.848, -13.044, 15.205], [5.372, -20.389, 15.204], [8.249, -18.442, 15.208], [11.09, -16.508, 15.208], [8.514, -21.892, 15.203], [11.339, -19.949, 15.204], [-1.102, -13.948, 15.204], [-0.15, -0.015, 13.541], [0.113, -3.47, 13.539], [0.365, -6.907, 13.544], [3.222, -4.963, 13.539], [0.629, -10.358, 13.551], [3.487, -8.408, 13.543], [6.339, -6.46, 13.544], [0.885, -13.804, 13.534], [3.745, -11.852, 13.536], [6.598, -9.908, 13.532], [9.454, -7.96, 13.547], [1.148, -17.247, 13.558], [4.009, -15.308, 13.537], [6.855, -13.352, 13.553], [9.714, -11.41, 13.537], [4.262, -18.745, 13.54], [7.116, -16.804, 13.543], [9.973, -14.85, 13.549], [7.376, -20.244, 13.549], [10.231, -18.297, 13.542], [10.493, -21.745, 13.538], [0.173, -15.582, 10.315], [2.249, -3.296, 10.315], [2.509, -6.742, 10.315], [5.363, -4.795, 10.315], [2.768, -10.189, 10.315], [5.623, -8.241, 10.315], [6.661, -22.025, 10.315], [3.028, -13.635, 10.315], [5.882, -11.687, 10.315], [8.737, -9.739, 10.315], [9.775, -23.524, 10.315], [3.287, -17.081, 10.315], [6.142, -15.133, 10.315], [8.997, -13.185, 10.315], [11.851, -11.237, 10.315], [6.401, -18.579, 10.315], [9.256, -16.631, 10.315], [12.111, -14.684, 10.315], [9.516, -20.078, 10.315], [-0.346, -8.69, 10.315], [-0.086, -12.136, 10.315], [1.125, -1.648, 8.666], [1.384, -5.094, 8.666], [1.644, -8.54, 8.666], [4.498, -6.593, 8.666], [1.903, -11.987, 8.666], [4.758, -10.039, 8.666], [7.612, -8.091, 8.666], [2.163, -15.433, 8.666], [5.017, -13.485, 8.666], [7.872, -11.537, 8.666], [10.727, -9.589, 8.666], [2.422, -18.879, 8.666], [5.277, -16.931, 8.666], [8.132, -14.983, 8.666], [10.986, -13.035, 8.666], [5.536, -20.377, 8.666], [8.391, -18.429, 8.666], [11.246, -16.482, 8.666], [8.651, -21.876, 8.666], [11.505, -19.928, 8.666], [-0.952, -13.934, 8.666], [0.173, -15.582, 7.0], [2.249, -3.296, 7.0], [2.509, -6.742, 7.0], [5.363, -4.795, 7.0], [2.768, -10.189, 7.0], [5.623, -8.241, 7.0], [6.661, -22.025, 7.0], [3.028, -13.635, 7.0], [5.882, -11.687, 7.0], [8.737, -9.739, 7.0], [9.775, -23.524, 7.0], [3.287, -17.081, 7.0], [6.142, -15.133, 7.0], [8.997, -13.185, 7.0], [11.851, -11.237, 7.0], [6.401, -18.579, 7.0], [9.256, -16.631, 7.0], [12.111, -14.684, 7.0], [9.516, -20.078, 7.0], [-0.346, -8.69, 7.0], [-0.086, -12.136, 7.0]]}, "structure_after_dft": {"cell_A": [[-1.817, -15.732, 0.0], [12.716, -9.439, 0.0], [0.0, 0.0, 30.112]], "symbols": ["Hf", "S", "S", "Hf", "S", "S", "Hf", "S", "S", "Hf", "S", "S", "Hf", "S", "S", "Hf", "S", "S", "Hf", "S", "S", "Hf", "S", "S", "Hf", "S", "S", "Hf", "S", "S", "Hf", "S", "S", "Hf", "S", "S", "Hf", "S", "S", "Hf", "S", "S", "Hf", "S", "S", "Hf", "S", "S", "Hf", "S", "S", "Hf", "S", "S", "Hf", "S", "S", "Se", "Se", "Se", "Se", "Se", "Se", "Se", "Se", "Se", "Se", "Se", "Se", "Se", "Se", "Se", "Se", "Se", "Se", "Se", "Se", "Se", "Ta", "Ta", "Ta", "Ta", "Ta", "Ta", "Ta", "Ta", "Ta", "Ta", "Ta", "Ta", "Ta", "Ta", "Ta", "Ta", "Ta", "Ta", "Ta", "Ta", "Ta", "Se", "Se", "Se", "Se", "Se", "Se", "Se", "Se", "Se", "Se", "Se", "Se", "Se", "Se", "Se", "Se", "Se", "Se", "Se", "Se", "Se", "Se", "Se", "Se", "Se", "Se", "Se", "Se", "Se", "Se", "Se", "Se", "Se", "Se", "Se", "Se", "Se", "Se", "Se", "Se", "Se", "Se", "Ta", "Ta", "Ta", "Ta", "Ta", "Ta", "Ta", "Ta", "Ta", "Ta", "Ta", "Ta", "Ta", "Ta", "Ta", "Ta", "Ta", "Ta", "Ta", "Ta", "Ta", "Se", "Se", "Se", "Se", "Se", "Se", "Se", "Se", "Se", "Se", "Se", "Se", "Se", "Se", "Se", "Se", "Se", "Se", "Se", "Se", "Se"], "positions_A": [[8.469, -27.612, 21.627], [8.471, -25.515, 23.059], [10.282, -26.57, 20.179], [6.652, -24.467, 21.623], [6.653, -22.37, 23.059], [8.473, -23.415, 20.19], [4.836, -21.32, 21.625], [4.834, -19.218, 23.058], [6.646, -20.272, 20.191], [13.918, -30.758, 21.628], [13.92, -28.66, 23.057], [15.739, -29.712, 20.182], [12.102, -27.614, 21.617], [12.102, -25.513, 23.052], [13.918, -26.565, 20.19], [10.286, -24.466, 21.619], [10.29, -22.368, 23.056], [12.097, -23.417, 20.173], [8.47, -21.32, 21.623], [8.467, -19.222, 23.06], [10.282, -20.267, 20.182], [6.652, -18.174, 21.62], [6.65, -16.078, 23.057], [8.476, -17.125, 20.186], [4.836, -15.027, 21.617], [4.833, -12.93, 23.055], [6.653, -13.982, 20.19], [15.737, -27.612, 21.617], [15.736, -25.512, 23.051], [17.555, -26.564, 20.175], [13.918, -24.466, 21.613], [13.918, -22.373, 23.053], [15.735, -23.414, 20.173], [12.102, -21.321, 21.615], [12.103, -19.227, 23.059], [13.922, -20.272, 20.188], [10.286, -18.174, 21.63], [10.286, -16.074, 23.062], [12.099, -17.127, 20.186], [8.469, -15.027, 21.623], [8.467, -12.928, 23.059], [10.288, -13.972, 20.192], [6.651, -11.88, 21.621], [6.653, -9.785, 23.062], [8.466, -10.83, 20.184], [4.837, -8.734, 21.626], [4.837, -6.635, 23.062], [6.653, -7.691, 20.187], [15.735, -21.32, 21.619], [15.736, -19.224, 23.058], [17.556, -20.264, 20.182], [13.918, -18.173, 21.623], [13.916, -16.076, 23.062], [15.731, -17.119, 20.193], [12.103, -15.027, 21.623], [12.106, -12.928, 23.06], [13.921, -13.984, 20.182], [-0.036, 0.016, 16.847], [0.247, -3.482, 16.826], [0.442, -6.893, 16.818], [3.338, -4.954, 16.873], [0.75, -10.335, 16.756], [3.619, -8.409, 16.832], [6.453, -6.462, 16.814], [0.981, -13.778, 16.842], [3.875, -11.823, 16.85], [6.706, -9.905, 16.873], [9.567, -7.931, 16.78], [1.257, -17.227, 16.751], [4.129, -15.305, 16.846], [6.98, -13.349, 16.767], [9.811, -11.387, 16.854], [4.365, -18.715, 16.846], [7.215, -16.808, 16.842], [10.1, -14.803, 16.801], [7.469, -20.226, 16.789], [10.343, -18.29, 16.88], [10.629, -21.732, 16.85], [1.003, -1.648, 15.162], [1.424, -5.17, 15.164], [1.659, -8.477, 15.162], [4.415, -6.569, 15.168], [1.955, -12.067, 15.162], [4.762, -10.019, 15.163], [7.564, -8.165, 15.164], [2.169, -15.336, 15.163], [4.889, -13.495, 15.165], [7.822, -11.492, 15.163], [10.72, -9.65, 15.166], [2.404, -18.949, 15.163], [5.258, -16.949, 15.164], [8.115, -15.068, 15.16], [10.989, -12.924, 15.163], [5.41, -20.382, 15.163], [8.416, -18.403, 15.165], [11.114, -16.529, 15.165], [8.67, -21.825, 15.16], [11.407, -19.914, 15.164], [-1.019, -13.938, 15.164], [-0.039, 0.013, 13.49], [0.251, -3.485, 13.509], [0.438, -6.895, 13.516], [3.344, -4.955, 13.466], [0.753, -10.339, 13.564], [3.618, -8.401, 13.497], [6.451, -6.467, 13.522], [0.98, -13.78, 13.493], [3.88, -11.821, 13.484], [6.707, -9.905, 13.466], [9.574, -7.933, 13.543], [1.258, -17.227, 13.562], [4.13, -15.304, 13.491], [6.976, -13.353, 13.554], [9.809, -11.383, 13.482], [4.365, -18.713, 13.491], [7.22, -16.812, 13.49], [10.104, -14.799, 13.524], [7.464, -20.226, 13.534], [10.344, -18.29, 13.461], [10.631, -21.727, 13.485], [0.173, -15.582, 10.401], [2.249, -3.296, 10.401], [2.509, -6.742, 10.401], [5.363, -4.795, 10.401], [2.768, -10.189, 10.401], [5.623, -8.241, 10.401], [6.661, -22.025, 10.401], [3.028, -13.635, 10.401], [5.882, -11.687, 10.401], [8.737, -9.739, 10.401], [9.775, -23.524, 10.401], [3.287, -17.081, 10.401], [6.142, -15.133, 10.401], [8.997, -13.185, 10.401], [11.851, -11.237, 10.401], [6.401, -18.579, 10.401], [9.256, -16.631, 10.401], [12.111, -14.684, 10.401], [9.516, -20.078, 10.401], [-0.346, -8.69, 10.401], [-0.086, -12.136, 10.401], [1.125, -1.648, 8.747], [1.384, -5.094, 8.747], [1.644, -8.54, 8.747], [4.498, -6.593, 8.747], [1.903, -11.987, 8.747], [4.758, -10.039, 8.747], [7.612, -8.091, 8.747], [2.163, -15.433, 8.747], [5.017, -13.485, 8.747], [7.872, -11.537, 8.747], [10.727, -9.589, 8.747], [2.422, -18.879, 8.747], [5.277, -16.931, 8.747], [8.132, -14.983, 8.747], [10.986, -13.035, 8.747], [5.536, -20.377, 8.747], [8.391, -18.429, 8.747], [11.246, -16.482, 8.747], [8.651, -21.876, 8.747], [11.505, -19.928, 8.747], [-0.952, -13.934, 8.747], [0.173, -15.582, 7.083], [2.249, -3.296, 7.083], [2.509, -6.742, 7.083], [5.363, -4.795, 7.083], [2.768, -10.189, 7.083], [5.623, -8.241, 7.083], [6.661, -22.025, 7.083], [3.028, -13.635, 7.083], [5.882, -11.687, 7.083], [8.737, -9.739, 7.083], [9.775, -23.524, 7.083], [3.287, -17.081, 7.083], [6.142, -15.133, 7.083], [8.997, -13.185, 7.083], [11.851, -11.237, 7.083], [6.401, -18.579, 7.083], [9.256, -16.631, 7.083], [12.111, -14.684, 7.083], [9.516, -20.078, 7.083], [-0.346, -8.69, 7.083], [-0.086, -12.136, 7.083]]}}], "notes_on_the_results": {"notes": ["the contact's top layer has distorted, by up to 0.12 Å, as in a charge density wave that fits this cell or by the sheet's pull, while the slab's bottom was held flat, so the barriers and the step in the vacuum level include any change that this makes in the contact"]}, "run_times": ["starting structure from the learned potential PET-MAD (183 atoms): 63 s on 16 vCPUs (AMD EPYC).", "r²SCAN+rVV10 relaxation in our DFT code, 2 runs (183 atoms): 2,251 to 5,647 s each on 60 vCPUs (AMD EPYC).", "r²SCAN+rVV10 single point in our DFT code (183 atoms): 450 s on 60 vCPUs (Intel Xeon).", "r²SCAN+rVV10 single points on the whole and its two parts in our DFT code (183 atoms): 551 s on 60 vCPUs (AMD EPYC)."]}